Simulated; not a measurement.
{"fragment": "Al(CH3)3I", "formula": "AlC3H9I", "covered_by": "C*, 12 in the cell, or 8.6 a nm²", "face": "Al₃Ta(110)", "about": "Part of a network of reactions for the thermal atomic layer deposition of Al3Ta on itself. The slab was cut from the crystal at rev-vdW-DF2's lattice (a = 3.846, c = 8.550 Å), and is 8.1 Å thick, with its lowest 57% of atoms held and Al outermost. In rev-vdW-DF2 it had the lowest surface energy of 23 endings of 9 low-index faces that aren't polar, each in its smallest cell, at chemical potentials midway between those of the film's equilibria with its two neighbouring solids. In rev-vdW-DF2's tests of this slab with Cl, CO and an adatom, a finer k-mesh than the energies' moved an energy of adsorption by up to 0.01 eV (0.7%), a wider cell (where the site was the same) by 0.01 eV (0.6%), and more held layers by 0.04 eV (2.3%), where the percentages are of those energies' mean size.", "method": "Plane-wave PAW DFT in our DFT code. rev-vdW-DF2 made the structures and vibrations, from starts that learned potentials proposed, and r²SCAN+rVV10, optB88-vdW and RPBE are single points on those structures. optB88-vdW is close kin to rev-vdW-DF2, so their agreement shows little. RPBE has no dispersion, so it binds large fragments too weakly, to the slab and to each other. A star marks what is adsorbed. Energies are electronic, with no zero-point energy unless they say so. PET-MAD ran with D3 dispersion. The slab is Al66Ta18, with its lowest 48 atoms held, in a cell of 1.40 nm² by 27.5 Å, with a dipole correction. Its k-mesh is 2×2 shifted for structures and 3×3 for energies, which are extrapolated from a Gaussian smearing of 0.2 eV. Each energy had a search for lower electronic states. rev-vdW-DF2's also tested for a magnet, and the other methods have spin only where it found one. In a bond or a structure the slab's atoms are marked (s) and the layer's (l), and z is from the slab's highest atom under the layer alone. Atoms count as bonded within 1.22 times the sum of their covalent radii plus 0.1 Å, and hollows of different stacking aren't told apart. Wavenumbers are with the slab held still, so by the reduced mass the stretch of a bond to one of its atoms is too low, by up to about half where that atom is much the lighter. The layer is held still too, so the stretch of a heavy atom's bond to one of its light atoms can be several times too low. The layer's copies are spectators, and whatever the equation names is added to them. Every structure has that same count, which stay whole on the slab but are arranged anew, and its energy is taken against the layer alone, as its own search arranged it, which needn't be the lowest way. What is added can squeeze the spectators into the rest of a small cell, which can cost more than on a wide face at this coverage. Only a metal atom that is added, bare or in a complex, may bond to spectators, and not if one of its ligands is their like. Any other bond to one counts as another species, and so as another step. Whether such a layer would form, or last at a process's temperature, isn't tested here.", "the_layer_alone_in_rev-vdW-DF2": {"copies_by_their_bonds": {"C to 4 Al and 1 Ta": 6, "C to 3 Al and 1 Ta": 3, "C to 4 Al and 2 Ta": 1, "C to 5 Al and 2 Ta": 1, "C to 5 Al and 1 Ta": 1}, "copies_under_a_slab_atom": 8, "it_rebuilds_the_face": "It moves atoms of the slab by up to about 1.7 Å."}, "known_errors": ["Against 9 binding energies of H, O and small molecules on Ru, Rh and Ir, derived from measurements, the mean absolute error was 0.33 eV (29% of the mean size) in rev-vdW-DF2, 0.49 (43%) in r²SCAN+rVV10, 0.33 (29%) in optB88-vdW and 0.29 (25%) in RPBE. In rev-vdW-DF2, all of them were too strong. RPBE's error is mostly that of NH₃ and two alkanes, which it binds too weakly or not at all. In rev-vdW-DF2, 7 differences between them of over 0.2 eV (0.61 on average) were 25% off, and 100% had the right sign. So rev-vdW-DF2 missed our pass mark (0.2 eV and 25%, with differences under 50% off and 85% right in sign). Trends between faces are barely tested. No measured case had a halogen, a precursor or a large ligand, or was on Mo or a compound.", "In all 26 whole reactions that were checked against tabulated enthalpies (of metal halides, carbonyls and RuO₄), all four methods put the way from the gaseous precursor to the film too far uphill, by a mean 1.6 to 1.9 eV a molecule (47% to 57% of the mean size). Their spread doesn't show this error, and how it's shared among the steps is unknown.", "That check is of clean faces. Among spectators only two values were checked, water's binding among O on Ru and CO's barrier to burning among O on Rh (with 0.44 of a layer, against the measured 0.5), and the mean absolute error was 0.18 eV (20% of the mean size) in rev-vdW-DF2, 0.33 (37%) in r²SCAN+rVV10, 0.18 (21%) in optB88-vdW and 0.27 (30%) in RPBE. These are too few for a pass.", "A lower arrangement may exist. A fragment that is no step's reactant has seldom had such a start.", "Of 161 random states and tops on covered faces, a search twice as long from another seed found one lower by over 0.1 eV for 29 (18%), by 1.12 eV at most, and only a higher one for 25. It found one for 1 of the 2 that had none.", "In 14 random cases with no spin in the narrower cells, VASP's r²SCAN+rVV10 gave the saddles' heights over their two ends within 0.008 eV of this program's on average (1.0% of their mean size), and 0.04 eV at worst."], "search": "The learned potential PET-MAD relaxed 124 starts, and then 64 changes to the lowest. Some were set aside, as two spectators came within bonding distance (63 starts); it broke up (6 starts); one of the slab's atoms left its site (2 starts). Another learned potential relaxed the lowest again. DFT relaxed 3 of the proposed structures.", "reaction": "Al(solid) + 3 CH4(g) + HI(g) → Al(CH3)3I* + 2 H2(g)", "its_energy_eV": {"covered": {"rev-vdW-DF2": -1.29, "r²SCAN+rVV10": -1.61, "optB88-vdW": -1.62, "RPBE": -0.02, "range": "1.60 eV, 141% of their mean size (0.33 eV without RPBE)", "signs": "too near zero to tell"}, "clean": {"rev-vdW-DF2": -0.43, "r²SCAN+rVV10": -0.36, "optB88-vdW": -0.77, "RPBE": 0.65}}, "rise_from_the_clean_face_eV": {"rev-vdW-DF2": -0.86, "r²SCAN+rVV10": -1.25, "optB88-vdW": -0.84, "RPBE": -0.67, "range": "0.58 eV, 64% of their mean size (0.41 eV without RPBE)", "signs": "agree"}, "in_rev-vdW-DF2": {"bonded": "C to 1 Al; I to 2 Al", "bonded_on_the_clean_face": "I to 1 Al", "bonds_to_the_slab_Å": {"C6–Al(s)": [2.5], "I14–Al(s)": [2.77, 2.8]}, "own_bonds_Å": {"Al1–C2": 1.96, "Al1–C6": 2.01, "Al1–C10": 1.97, "Al1–I14": 3.1}, "bader_charge_e": "not given, as its basins were doubtful", "work_function_eV": {"the_layer_alone": 4.18, "with_it": 3.8}, "wavenumbers_cm-1": "31 39 59 69 74 89 90 108 117 127 145 167 175 189 293 499 560 588 604 629 667 699 741 813 1040 1124 1188 1378 1398 1399 1402 1405 1433 2807 2878 2910 2928 2967 2994 3011 3012 3013", "to_the_nearest_spectators_Å": ["H8–C(l) 2.65", "H13–C(l) 2.82", "H7–C(l) 3.26"], "structure_Å": "Al1 0.00 0.00 3.00; C2 0.25 -0.56 4.86; H3 0.34 0.32 5.51; H4 1.17 -1.16 4.99; H5 -0.59 -1.16 5.23; C6 1.60 0.64 1.96; H7 1.20 1.36 1.22; H8 2.05 -0.28 1.53; H9 2.40 1.15 2.52; C10 -1.71 0.61 2.22; H11 -1.78 1.71 2.22; H12 -2.61 0.20 2.69; H13 -1.67 0.27 1.17; I14 -0.19 -2.90 1.92; Al(s) 2.00 0.32 -0.49; Al(s) 1.39 -3.13 -0.39; Al(s) -1.73 -2.91 -0.38; C(l) 2.67 -1.57 -0.70; C(l) -3.00 -1.32 -0.74; C(l) 2.92 1.73 -1.52"}, "doubts": ["Some of these results are doubtful; see the notes after them."], "notes_on_the_results": {"doubts": ["Al(CH3)3I*, with the layer, moves an atom of the slab by about 1.64 Å, so it doesn't simply lie on the face as that was cut."]}, "run_times": ["a search for a fragment's layers with the learned potential PET-MAD (102 atoms): 2,537 s on 16 vCPUs (AMD EPYC).", "anneals by molecular dynamics, and relaxations with a learned potential, and not DFT (96 atoms): 113 s on one shared H100.", "relaxations with a learned potential, and not DFT, 2 runs (96 to 110 atoms): 2 to 3 s each on one shared H100.", "rev-vdW-DF2 relaxation of a slab in our DFT code, 8 runs (96 to 110 atoms): 96 to 934 s each on 16 vCPUs (AMD EPYC, Intel Xeon).", "rev-vdW-DF2 single point on a slab in our DFT code, with a search for lower electronic states, 6 runs (96 to 110 atoms): 28 to 712 s each on 16 vCPUs (AMD EPYC, Intel Xeon).", "a search for a fragment's poses with the learned potential PET-MAD (98 atoms): 674 s on 16 vCPUs (AMD EPYC).", "a search for a fragment's poses among spectators with the learned potential PET-MAD (110 atoms): 1,077 s on 16 vCPUs (Intel Xeon).", "r²SCAN+rVV10 single point on a slab in our DFT code, with a search for lower electronic states, 3 runs (96 to 110 atoms): 181 to 356 s each on 16 vCPUs (AMD EPYC, Intel Xeon).", "optB88-vdW single point on a slab in our DFT code, with a search for lower electronic states, 3 runs (96 to 110 atoms): 95 to 126 s each on 16 vCPUs (AMD EPYC, Intel Xeon).", "RPBE single point on a slab in our DFT code, with a search for lower electronic states, 3 runs (96 to 110 atoms): 45 to 139 s each on 16 vCPUs (AMD EPYC, Intel Xeon).", "rev-vdW-DF2 force constants of an adsorbate by finite differences in our DFT code, 3 runs (110 atoms): 597 to 837 s each on 16 vCPUs (AMD EPYC, Intel Xeon)."]}